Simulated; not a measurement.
{"formula": "Na2Pb3Cl8", "space_group": "C2/m", "property": "relaxed structure and formation energy", "method": {"name": "r²SCAN+rVV10", "program": "dft"}, "notes": ["A learned potential took the relaxation's first steps, and DFT finished it. No distortion of lower symmetry was looked for, except any that an order of spins or orbitals brings, so the crystal may be unstable against one.", "The values with spin–orbit coupling rest on a further run, with no atom moved. All the others leave it out. In our tests on four compounds of Pb, formation energies lay 0.12 eV per atom below measured enthalpies on average without the coupling, and 0.03 below with it.", "The hull is built from a list of measured and predicted phases of these elements, in the same method. Most of those were relaxed by a learned potential and then loosely by DFT, which in a few left the potential's cell as it was.", "Without spin–orbit coupling, which lowers free atoms of Tl, Pb, Bi and Po, the cohesive energy is too high.", "A label such as Pb1 counts that element's sites, in the structure's order.", "The formation energy is relative to bcc Na, fcc Pb and Cl₂ molecules.", "Our list of phases has no other structure of this formula, so none was compared.", "Without spin–orbit coupling, the gap in r²SCAN+rVV10 of a halide of Tl or Pb is typically about 10% too narrow.", "With spin–orbit coupling a gap in r²SCAN+rVV10 is usually too narrow, so it needn't be nearer the real one than the gap without."], "caution": "Some of these results are doubtful; see the notes after them.", "structure": {"cell": {"a": 12.776, "b": 8.362, "c": 7.131, "beta": 91.79}, "sites": [["Na", "4i", 0.2843, 0, 0.9933], ["Pb", "2a", 0, 0, 0], ["Pb", "4h", 0, 0.2524, 0.5], ["Cl", "4i", 0.1357, 0, 0.3271], ["Cl", "4i", 0.3875, 0, 0.664], ["Cl", "8j", 0.136, 0.231, 0.8343]], "relaxed_in": "r²SCAN+rVV10", "before_relaxation": {"source": "a calculated one from the Alexandria database", "space_group": "C2/m", "cell": {"a": 13.783, "b": 8.412, "c": 7.43, "beta": 100.14}, "sites": [["Na", "4i", 0.2884, 0, 0.926], ["Pb", "2a", 0, 0, 0], ["Pb", "4h", 0, 0.2549, 0.5], ["Cl", "4i", 0.1169, 0, 0.3654], ["Cl", "4i", 0.3882, 0, 0.6357], ["Cl", "8j", 0.1284, 0.2311, 0.862]]}}, "values": {"formation_energy_eV_per_atom": -1.588, "energy_above_hull_meV_per_atom": 86, "cohesive_energy_eV_per_atom": 3.29, "band_gap_eV": 3.81, "gap_is_direct": true, "least_direct_gap_eV": 3.81, "density_g_per_cm3": 4.15, "volume_Å3_per_atom": 29.29, "magnetic_order": "none", "formation_energy_with_spin_orbit_eV_per_atom": -1.517, "band_gap_with_spin_orbit_eV": 3.29, "least_direct_gap_with_spin_orbit_eV": 3.29, "dimensions_of_bonding": 3, "is_polar": false, "nearest_neighbours_Å": {"Na–Cl": 2.73, "Pb–Cl": 2.8}, "neighbours": {"Na": "6 Cl at 2.73 to 3.09 Å [NaCl₆ octahedron, uneven bonds, angles 82 to 110°]", "Pb1": "6 Cl (2 at 2.86 and 4 at 2.88 Å) [PbCl₆ octahedron, angles 84 to 96°]", "Pb2": "6 Cl (2 at 2.80, 2 at 2.91 and 2 at 3.02 Å) [PbCl₆ octahedron, angles 85 to 95°]", "Cl1": "3 Pb (1 at 2.86 and 2 at 3.02 Å) and 1 Na at 3.09 Å", "Cl2": "1 Na at 2.73 Å and 2 Pb at 2.80 Å", "Cl3": "2 Na at 2.74 and 2.91 Å and 2 Pb at 2.88 and 2.91 Å"}, "shortest_distances_of_other_pairs_Å": {"Na–Pb": 3.63}, "lowest_mixture_of_other_formulas": [{"formula": "PbCl2", "space_group": "Pnma", "share_of_atoms": 0.692, "formation_energy_eV_per_atom": -1.464, "structure_is_from": "the Materials Project"}, {"formula": "NaCl", "space_group": "Fm-3m", "share_of_atoms": 0.308, "formation_energy_eV_per_atom": -2.147, "structure_is_from": "the Materials Project"}], "energy_above_that_mixture_meV_per_atom": 86}, "notes_on_the_results": {"notes": ["The crystal's relaxation moved far from the starting structure.", "Through its 6 Cl, Na shares a face with 1 Pb, edges with 2 Na, and corners with 10 Pb. Through its 6 Cl, Pb1 shares faces with 2 Na, edges with 4 Pb, and corners with 4 Na. Through its 6 Cl, Pb2 shares edges with 4 Pb, and corners with 8 Na.", "No moments survive from a start with parallel spins.", "The band gap is direct, at the zone-boundary point k = (1, 0, 0). Here k is in the reciprocal axes of the conventional cell."], "on_the_method": {"known_error": "On compounds with a large volume per atom in our tests, it missed measured formation enthalpies by 0.06 eV per atom and volumes by 1.7% on average. Its competing phases and elements may have used any of our builds. Put on one zero, their energies agreed within 0.13 meV per atom in nine of ten, but about one magnetic run in fifty ended in another state."}}, "run_times": {"relaxation_and_ground_state": ["The learned potential PET-MAD, first guess at the structure, which DFT may not use (13 atoms): 15 s on 4 vCPUs (Intel Xeon).", "r²SCAN+rVV10 single point, 2 runs (13 atoms): 17 s (18 k-points) and 33 s (24 k-points, spin-polarised) on 4 vCPUs (Intel Xeon).", "r²SCAN+rVV10 single point (13 atoms, 135 k-points): 8 s on 16 vCPUs (Intel Xeon).", "r²SCAN+rVV10 relaxation, 2 runs (13 atoms): 7 s (30 k-points, 2 steps) and 14 s (24 k-points, 9 steps) on 16 vCPUs (Intel Xeon).", "r²SCAN+rVV10 single point with band energies (13 atoms, 30 k-points, bands at 66 k-points): 13 s on 16 vCPUs (Intel Xeon).", "r²SCAN+rVV10 single point with band energies (13 atoms, 30 k-points, bands at 5 k-points): 26 s on 4 vCPUs (Intel Xeon).", "r²SCAN+rVV10+SOC single point with band energies, 2 runs (13 atoms, 18 k-points): 11 s (bands at 10 k-points) and 16 s (with a search for the band edges over many further k-points) on 16 vCPUs (Intel Xeon).", "Together these used 24 vCPU-minutes."]}}